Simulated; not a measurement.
{"formula": "SrCuMnS3", "space_group": "P2_1/m", "property": "electric field gradients and quadrupole couplings", "method": {"name": "r²SCAN", "program": "dft", "known_error": "In our tests on 74 crystals, none a known magnet or with a U, 83 quadrupole couplings lay typically 10% from the measured ones, but small ones can be far off, and in four salts with nearly degenerate d orbitals Fe's Mössbauer splittings were mostly 1.6 to 3 times too large."}, "notes": ["The gradients are for atoms at rest. Vzz is the tensor's principal value of largest size. A coupling is the size of eQVzz/h, for the isotope's tabulated quadrupole moment Q (Stone, IAEA, INDC(NDS)-0833, 2021). A site's number counts its element's sites in the structure's order.", "The gradients are those of the magnetic state, whose order, uneven filling of the orbitals or slight distortion can give a site a gradient or an asymmetry that the structure's symmetry forbids. Where it makes a site's atoms differ, the largest is given. An NQR line leaves out the hyperfine field of that order, which would split it.", "The remaining notes are on the crystal's structure and ground state.", "Without a U, r²SCAN can turn an insulating sulfide or selenide with moments into a metal, as r²SCAN did GaV₄S₈ in our tests, though most such metals had no gap in HSE06 either.", "r²SCAN can give a metal moments that are too large, or that the real one lacks, and can choose the wrong order."], "caution": "Some of these results are doubtful; see the notes after them.", "values": {"sites": {"Sr": {"Vzz_1e21_V_per_m2": 1.01, "asymmetry": 0.16, "isotope": "87Sr", "quadrupole_coupling_size_MHz": 7.45, "highest_NQR_line_MHz": 1.24}, "Cu": {"Vzz_1e21_V_per_m2": 1.63, "asymmetry": 0.28, "Vzz_axis": "towards a neighbouring S", "isotope": "63Cu", "quadrupole_coupling_size_MHz": 8.69, "highest_NQR_line_MHz": 4.4}, "Mn": {"Vzz_1e21_V_per_m2": -1.64, "asymmetry": 0.8, "isotope": "55Mn", "quadrupole_coupling_size_MHz": 13.1, "highest_NQR_line_MHz": 3.57}, "S1": {"Vzz_1e21_V_per_m2": 5.23, "asymmetry": 0.38, "isotope": "33S", "quadrupole_coupling_size_MHz": 8.77, "highest_NQR_line_MHz": 4.49}, "S2": {"Vzz_1e21_V_per_m2": -3.86, "asymmetry": 0.69, "isotope": "33S", "quadrupole_coupling_size_MHz": 6.48, "highest_NQR_line_MHz": 3.49}}}, "structure": {"cell": {"a": 3.826, "b": 9.414, "c": 6.635, "beta": 105.19}, "sites": [["Sr", "2e", 0.2686, 0.25, 0.5027], ["Cu", "2e", 0.543, 0.25, 0.065], ["Mn", "2a", 0, 0, 0], ["S", "2e", 0.9489, 0.25, 0.8685], ["S", "4f", 0.342, 0.5497, 0.7364]], "relaxed_in": "r²SCAN", "starting_structure": "a calculated one from the Alexandria database"}, "ground_state": {"method": "r²SCAN", "program": "dft", "energy_above_hull_meV_per_atom": 59, "magnetic_order": "ferromagnetic", "kind_of_order_is_decided_in_this_method": false}, "notes_on_the_results": {"notes": ["By Löwdin's projections, Cu's d orbitals hold 9.70 electrons, and dxy + dx²−y² − (dxz + dyz)/2 − dz² is +0.02, with z along the axis of Vzz. These counts move charge from anions to cations, so they compare only between sites with like neighbours, and to about 0.03 electron. A positive imbalance makes Vzz more positive, but uneven p orbitals, which aren't counted, often outweigh it.", "At Sr, Mn, S1 and S2, a coarser mesh of k-points may change the gradient by up to a quarter, or by 0.04 × 10²¹ V/m² where it is small.", "The remaining notes are on the crystal's structure and ground state.", "The magnetic order is undecided, since the lowest states are too close to rank with confidence."]}, "run_times": {"this_property": ["r²SCAN single point with electric field gradients, 2 runs (12 atoms, spin-polarised): 42 s (416 k-points) and 76 s (850 k-points) on 16 vCPUs (AMD EPYC).", "r²SCAN single point (12 atoms, 512 k-points, spin-polarised): 80 s on 16 vCPUs (AMD EPYC).", "Together these used 53 vCPU-minutes."]}}